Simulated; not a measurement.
{"formula": "TmCoSi2", "space_group": "Cmcm", "property": "electron–phonon coupling and superconductivity", "method": {"name": "Harmonic phonons and their coupling to the electrons by linear response in r²SCAN, without spin–orbit coupling, and then the isotropic Eliashberg equations, with an assumed μ* of 0.13, the conventional value (arXiv:cond-mat/9604124), which we take at the phonons' root mean square energy", "program": "our DFT code", "known_error": "In our tests on 39 superconductors it gave 0.3 to 5.5 times the measured transition temperature, and typically 1.3 times, on 20 its λ was typically 1.5 times the value inferred from experiment, and a few metals that hardly superconduct, or don't, got transitions of up to 12 K, but no crystal in those tests has 4f moments."}, "notes": ["The mesh of phonons stands for a supercell 12 Å wide. The electrons' smearing of 0.4 eV, with which the phonons were calculated, can hide a weak charge-density wave. For the sums over the Fermi surface, the phonons and their coupling were interpolated onto a much denser mesh.", "The 4f moments of Tm, which would break the pairs and could remove any transition, are left out.", "Our own script gets the gap at 0 K, which is Δ and not 2Δ, from the isotropic transition by Mitrović's fit, the coherence length from that gap, and the penetration depth from λ and the plasma energy, as means over directions for a crystal without defects.", "The remaining notes are on the crystal's structure and ground state.", "Tm is calculated as trivalent, with its 4f electrons held in the core, so their moment and levels are left out. Its PAW file is pslibrary's, regenerated with an added f projector that was set by agreement with VASP.", "r²SCAN puts the magnetic metals Cr, Fe and Co too low in energy beside many of their compounds, so one that has been made can seem unstable, most of all where that element is among its competing phases."], "caution": "Some of these results are doubtful; see the notes after them.", "structure": {"cell": {"a": 3.947, "b": 16.168, "c": 3.913}, "sites": [["Tm", "4c", 0, 0.109, 0.25], ["Co", "4c", 0, 0.3222, 0.25], ["Si", "4c", 0, 0.4575, 0.25], ["Si", "4c", 0, 0.7499, 0.25]], "relaxed_in": "r²SCAN", "starting_structure": "a calculated one from the Materials Project"}, "values": {"electron_phonon_coupling_lambda": 0.46, "lambda_by_the_element_that_moves": {"Tm": 0.14, "Co": 0.14, "Si": 0.18}, "three_lowest_branches_share_of_lambda_percent": 20, "most_strongly_coupled_share_of_the_zone_that_gives_half_of_lambda_percent": 44, "superconducting_temperature_without_4f_moments_K": 0.83, "superconducting_temperature_at_other_mu_star_without_4f_moments_K": {"0.10": 1.6, "0.16": 0.37}, "superconducting_temperature_anisotropic_without_4f_moments_K": 0.94, "superconducting_temperature_by_mcmillans_formula_without_4f_moments_K": 0.99, "superconducting_temperature_by_allen_and_dynes_formula_without_4f_moments_K": 1.0, "superconducting_gap_without_4f_moments_meV": 0.13, "london_penetration_depth_without_4f_moments_nm": 49, "coherence_length_without_4f_moments_nm": 660, "sommerfeld_coefficient_with_phonon_enhancement_mJ_per_K2_per_mol_of_formula_units": 5.7, "states_of_both_spins_at_fermi_level_per_eV_per_atom": 0.41, "plasma_energy_eV": 4.9, "root_mean_square_fermi_speed_1e6_m_per_s": 0.58, "coupling_weighted_logarithmic_mean_phonon_energy_meV": 19, "coupling_weighted_root_mean_square_phonon_energy_meV": 26, "lambda_times_mean_square_phonon_energy_meV2": 300, "phonon_energy_below_which_half_of_lambda_lies_meV": 17, "highest_phonon_energy_meV": 56}, "ground_state": {"method": "r²SCAN", "program": "our DFT code", "energy_above_hull_meV_per_atom": 6, "magnetic_order_without_4f_moments": "none"}, "notes_on_the_results": {"notes": ["The anisotropic transition temperature is from equations that let the gap vary over the Fermi surface, and follow the density of states away from the Fermi level. At a quarter of that temperature, the middle 90% of the states at the Fermi level have gaps of 0.097 to 0.177 meV, a spread of 60% of their mean. With a transition under 1 K, that spread is unsure, and isn't among the values.", "With an eighth of the points on the mesh for the Fermi surface, λ comes out within 1%, and the transition within 0.1 K. The full mesh's density of states is within 3% of the converged one. The phonons' own mesh wasn't refined. The phonons were calculated directly at none of the wavevectors that would double the primitive cell, so an instability there could be missed."]}, "run_times": {"this_property": ["Our DFT code, r²SCAN single point, 2 runs (8 atoms): 10 s (64 k-points) and 31 s (720 k-points) on 4 vCPUs (Intel Xeon).", "Our DFT code, r²SCAN relaxation (8 atoms, 320 k-points, 5 steps): 7 s on 16 vCPUs (AMD EPYC).", "Our DFT code, r²SCAN DFPT electron–phonon coupling with its ground state, Boltzmann resistivity and Eliashberg equations (8 atoms, 405 k-points, 15-point q-mesh, 7,680-point fine k- and q-mesh): 28 min on 60 vCPUs (Intel Xeon).", "Together these used 28 vCPU-hours."]}}